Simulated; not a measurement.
{"material": "Pm-3m PrHg(100) on Fm-3m Co₂MnSn(100)", "family": "joints between two conductors", "design": {"substrate": "Co2MnSn", "film": "PrHg", "fit": 1}, "method": "One abrupt interface between two stoichiometric slabs in vacuum, at 0 K, with the film strained to the substrate. Indices are on the axes of each space group's standard setting. Each crystal was relaxed beforehand in r²SCAN+rVV10 in VASP. The learned potential PET-MAD ranked its faces and endings, and with D3 chose the arrangement, and but for magnetic metals and some other magnets set the film's thinning and inner displacements and each slab's far face, which DFT holds as they are. r²SCAN+rVV10 in our DFT code (PAW, 480 eV, dipole correction) relaxed up to 6 Å on each side of the interface, and the same atoms of each slab alone, for up to three pairs of endings. The values are those of the pair with the highest work of separation less the cost of its two cuts, which is the potential's less what the bare slabs gain in DFT.", "check_against_measurements": {"summary": "The works were compared with published values for 30 pairs. The 6 pairs of solid elements, whose values rest on estimated surface energies, were 0.27 J/m² off (root mean square), but the 24 of a metal on a carbide, nitride or boride, mostly measured as liquid drops and then raised by 28% (the median by which the solid metals' calculated surface energies exceed their liquids' measured surface tensions), were 1.3 J/m² too high on average, and their differences hardly beat predicting none (1.15 against 1.26 J/m²). The work functions of 41 faces, nearly all of elements, were 0.31 eV off, and 0.11 eV too low on average. Works between other compounds, and the distance, are unchecked. About a fifth of the library was added after this comparison: most of its magnets, ordered alloys and semimetals, every crystal of over 24 atoms, and those with Pr, Nd or a noble gas.", "properties": {"work of separation": {"bar": "missed, with an error in a change of 1.18 J/m², against a bar of 0.45 and 1.44 for predicting no change", "least_change_taken_as_resolved": "1.45 J/m²"}, "contact potential": {"bar": "missed, with an error in a change of 0.41 eV, against a bar of 0.30 and 0.82 for predicting no change", "least_change_taken_as_resolved": "0.45 eV"}}}, "warnings": ["r²SCAN often makes a magnetic metal's moments too large, as it may Co₂MnSn's.", "The 4f electrons of Pr are held in the core, as for a trivalent atom, by pslibrary's PAW files with an added f projector that was set by agreement with VASP.", "Nothing tests how far the two crystals would react in time, or whether this interface could be grown. Other faces, endings or oxygen contents can give very different values."], "substrate": {"formula": "Co2MnSn", "space_group": "Fm-3m", "lattice_lengths_A": [5.935, 5.935, 5.935], "face": "(100)", "cells_in_the_ending": 1, "outer_planes_before_relaxing": "Co₂, MnSn at 1.5 Å, Co₂ at 3.0 Å", "on_the_relaxed_bare_face": "each element's outermost atom lies at a depth of 0.0 Å for Co, 1.6 Å for Sn and 1.6 Å for Mn", "bare_work_function_eV": 4.31}, "film": {"formula": "PrHg", "space_group": "Pm-3m", "lattice_lengths_A": [3.825, 3.825, 3.825], "face": "(100)", "cells_in_the_ending": 1, "outer_planes_before_relaxing": "Pr, Hg at 1.9 Å", "on_the_relaxed_bare_face": "each element's outermost atom lies at a depth of 0.0 Å for Pr and 1.7 Å for Hg", "note": "The lattice lengths are the unstrained crystal's, and the bare levels the strained film's.", "bare_work_function_eV": 3.22}, "fit": "5 cells of PrHg(100) on 4 of Co₂MnSn(100), with [02-1] along [011], in 70.5 Å² and 104 atoms; the film is strained by −1.9% and −1.9% in the plane and +3.2% along its normal", "values": {"work_of_separation_J_per_m2": 3.13, "shortest_distance_across_A": 2.48, "contact_potential_eV": -1.08}, "standard_errors": {}, "definitions": {"work_of_separation_J_per_m2": "The energy to part the interface into two relaxed slabs, with the film still strained.", "shortest_distance_across_A": "The shortest distance between an atom of the substrate and one of the film.", "contact_potential_eV": "The film's work function less the substrate's, on the bare faces that join."}, "search": ["the learned potential PET-MAD, with D3's dispersion, relaxed 32 placings of 4 pairs of endings, and has a work of separation of 3.38 J/m² for this one", "Co₂MnSn ends, before relaxing and in one cell of its face, in Co₂, MnSn at 1.5 Å, Co₂ at 3.0 Å", "PrHg ends, before relaxing and in one cell of its face, in Pr, Hg at 1.9 Å", "the potential has no spin, and was given Ni in place of Co, Cr in place of Mn and La in place of Pr", "in the search, magnetic Co₂MnSn kept its bulk's structure throughout"], "other_endings": ["in the same DFT with Co₂MnSn ending in MnSn, Co₂ at 1.5 Å, MnSn at 3.0 Å, which ranks 1.03 J/m² behind: contact potential −0.86 eV and work of separation 2.13 J/m², with a bare work function of 4.09 eV for Co₂MnSn and Pr–Mn nearest across (its joined cell's furthest atom, of Pr, moved 0.66 Å; less sure, for the start of a reaction or of mixing)", "1 more pair of endings gave no result in DFT"], "bonding": "shortest distance across 2.48 Å (Pr–Co, the film's atom first); contacts within 1.17 times their covalent radii and 0.7 Å of both atoms' shortest: Pr–Co 22.7 per nm² at 2.48–3.11 Å, Pr–Sn 1.4 per nm² at 3.39 Å", "magnetism": ["bulk Co₂MnSn is ferromagnetic, with 1.0 µB on Co and 3.4 µB on Mn and 5.2 µB for each formula unit, which came lowest from 10 collinear starts in VASP's r²SCAN before it was relaxed, by 96 meV for each magnetic atom; longer and non-collinear orders weren't tried, and the real crystal's may differ", "in our DFT code's spheres, which differ from VASP's, its magnetic atoms nearest the interface have 1.1 to 1.6 µB on Co, against 1.9 µB on Co at the bare face; inside the slab they have 1.1 µB on Co and 3.3 to 3.4 µB on Mn", "with spins started as in the bulk, the joined cell has 96.5 µB, and its parts 96.2"], "moments_of_the_structures_atoms_bohr_magnetons": [3.91, -0.05, 1.29, 1.29, 3.38, -0.06, 1.1, 1.1, 3.38, -0.05, 1.11, 1.09, 3.38, -0.05, 1.08, 1.07, 3.91, -0.05, 1.29, 1.29, 3.38, -0.06, 1.1, 1.09, 3.39, -0.05, 1.15, 1.1, 3.37, -0.05, 1.15, 1.56, 3.91, -0.05, 1.29, 1.29, 3.38, -0.06, 1.09, 1.1, 3.39, -0.05, 1.09, 1.14, 3.4, -0.05, 1.56, 1.16, 3.91, -0.05, 1.29, 1.29, 3.38, -0.06, 1.09, 1.09, 3.34, -0.05, 1.14, 1.15, 3.39, -0.05, 1.52, 1.53, 0.03, 0.21, 0.03, 0.24, 0.03, 0.18, 0.02, -0.09, 0.03, 0.21, 0.02, 0.24, 0.03, 0.18, 0.02, -0.09, 0.03, 0.21, 0.03, 0.25, 0.03, 0.21, 0.02, -0.2, 0.02, 0.21, 0.03, 0.24, 0.03, 0.18, 0.02, -0.1, 0.02, 0.21, 0.03, 0.24, 0.03, 0.18, 0.02, -0.08], "structure": {"cell_A": [[8.394, 0.0, 0.0], [0.0, 8.394, 0.0], [0.0, 0.0, 40.32]], "symbols": "Mn Sn Co Co Mn Sn Co Co Mn Sn Co Co Mn Sn Co Co Mn Sn Co Co Mn Sn Co Co Mn Sn Co Co Mn Sn Co Co Mn Sn Co Co Mn Sn Co Co Mn Sn Co Co Mn Sn Co Co Mn Sn Co Co Mn Sn Co Co Mn Sn Co Co Mn Sn Co Co Hg Pr Hg Pr Hg Pr Hg Pr Hg Pr Hg Pr Hg Pr Hg Pr Hg Pr Hg Pr Hg Pr Hg Pr Hg Pr Hg Pr Hg Pr Hg Pr Hg Pr Hg Pr Hg Pr Hg Pr", "substrate_atoms": 64, "positions_from_the_learned_potential_A": [[0.0, 0.0, 6.86], [2.1, 2.1, 6.86], [2.1, -0.0, 8.34], [-0.0, 2.1, 8.34], [2.1, 2.1, 9.83], [0.0, 0.0, 9.83], [-0.0, 2.1, 11.31], [2.1, -0.0, 11.31], [0.0, 0.0, 12.79], [2.1, 2.1, 12.79], [2.1, -0.0, 14.28], [0.0, 2.1, 14.28], [2.1, 2.1, 15.76], [0.0, 0.0, 15.76], [-0.0, 2.1, 17.25], [2.1, -0.0, 17.25], [-0.0, 4.2, 6.86], [2.1, 6.3, 6.86], [2.1, 4.2, 8.34], [-0.0, 6.3, 8.34], [2.1, 6.3, 9.83], [-0.0, 4.2, 9.83], [-0.0, 6.3, 11.31], [2.1, 4.2, 11.31], [-0.0, 4.2, 12.79], [2.1, 6.3, 12.79], [2.1, 4.2, 14.28], [0.0, 6.3, 14.28], [2.1, 6.3, 15.76], [-0.0, 4.2, 15.76], [-0.0, 6.3, 17.25], [2.1, 4.2, 17.25], [4.2, -0.0, 6.86], [6.3, 2.1, 6.86], [6.3, -0.0, 8.34], [4.2, 2.1, 8.34], [6.3, 2.1, 9.83], [4.2, -0.0, 9.83], [4.2, 2.1, 11.31], [6.3, -0.0, 11.31], [4.2, -0.0, 12.79], [6.3, 2.1, 12.79], [6.3, -0.0, 14.28], [4.2, 2.1, 14.28], [6.3, 2.1, 15.76], [4.2, -0.0, 15.76], [4.2, 2.1, 17.25], [6.3, -0.0, 17.25], [4.2, 4.2, 6.86], [6.3, 6.3, 6.86], [6.3, 4.2, 8.34], [4.2, 6.3, 8.34], [6.3, 6.3, 9.83], [4.2, 4.2, 9.83], [4.2, 6.3, 11.31], [6.3, 4.2, 11.31], [4.2, 4.2, 12.79], [6.3, 6.3, 12.79], [6.3, 4.2, 14.28], [4.2, 6.3, 14.28], [6.3, 6.3, 15.76], [4.2, 4.2, 15.76], [4.2, 6.3, 17.25], [6.3, 4.2, 17.25], [6.8, 3.44, 33.46], [7.64, 5.95, 31.59], [6.8, 3.45, 29.56], [7.64, 5.96, 27.5], [6.8, 3.44, 25.53], [7.61, 5.99, 23.48], [6.9, 3.51, 21.46], [7.29, 6.0, 19.29], [0.08, 0.08, 33.46], [0.92, 2.6, 31.59], [0.09, 0.09, 29.56], [0.92, 2.6, 27.5], [0.08, 0.09, 25.53], [0.95, 2.56, 23.45], [0.09, 0.05, 21.35], [1.15, 2.55, 19.28], [3.44, 1.76, 33.46], [4.28, 4.28, 31.59], [3.44, 1.77, 29.56], [4.28, 4.28, 27.5], [3.44, 1.77, 25.53], [4.26, 4.27, 23.39], [3.48, 1.62, 21.44], [4.24, 4.22, 19.29], [5.12, 6.79, 33.46], [5.96, 0.92, 31.59], [5.12, 6.8, 29.56], [5.96, 0.93, 27.5], [5.12, 6.8, 25.53], [6.0, 0.96, 23.45], [5.07, 6.91, 21.5], [6.02, 1.23, 19.28], [1.76, 5.12, 33.46], [2.6, 7.63, 31.59], [1.77, 5.13, 29.56], [2.6, 7.64, 27.5], [1.76, 5.12, 25.53], [2.55, 7.6, 23.47], [1.61, 5.09, 21.43], [2.66, 7.37, 19.29]], "relaxed_positions_A": [[0.0, 0.0, 6.86], [2.1, 2.1, 6.86], [2.1, 0.0, 8.34], [0.0, 2.1, 8.34], [2.1, 2.1, 9.83], [0.0, 0.0, 9.83], [0.0, 2.1, 11.31], [2.1, 0.0, 11.31], [-0.0, -0.0, 12.79], [2.08, 2.12, 12.79], [2.08, 0.05, 14.27], [-0.05, 2.08, 14.27], [2.01, 2.26, 15.76], [-0.02, -0.01, 15.77], [-0.31, 2.09, 17.16], [2.06, 0.34, 17.16], [0.0, 4.2, 6.86], [2.1, 6.3, 6.86], [2.1, 4.2, 8.34], [0.0, 6.3, 8.34], [2.1, 6.3, 9.83], [0.0, 4.2, 9.83], [0.0, 6.3, 11.31], [2.1, 4.2, 11.31], [0.0, 4.19, 12.8], [2.13, 6.32, 12.79], [2.14, 4.26, 14.29], [0.05, 6.3, 14.27], [2.26, 6.4, 15.74], [0.0, 4.19, 15.72], [0.37, 6.29, 17.17], [2.02, 4.59, 17.36], [4.2, 0.0, 6.86], [6.3, 2.1, 6.86], [6.3, 0.0, 8.34], [4.2, 2.1, 8.34], [6.3, 2.1, 9.83], [4.2, 0.0, 9.83], [4.2, 2.1, 11.31], [6.3, 0.0, 11.31], [4.19, 0.0, 12.79], [6.27, 2.08, 12.79], [6.29, -0.05, 14.27], [4.14, 2.14, 14.28], [6.14, 2.0, 15.77], [4.18, 0.01, 15.72], [3.82, 2.0, 17.39], [6.26, -0.34, 17.17], [4.2, 4.2, 6.86], [6.3, 6.3, 6.86], [6.3, 4.2, 8.34], [4.2, 6.3, 8.34], [6.3, 6.3, 9.83], [4.2, 4.2, 9.83], [4.2, 6.3, 11.31], [6.3, 4.2, 11.31], [4.2, 4.2, 12.8], [6.32, 6.27, 12.79], [6.26, 4.14, 14.29], [4.26, 6.26, 14.29], [6.4, 6.14, 15.76], [4.2, 4.19, 15.9], [4.57, 6.38, 17.34], [6.4, 3.85, 17.37], [6.76, 3.4, 33.04], [7.6, 5.92, 31.17], [6.76, 3.41, 29.14], [7.6, 5.93, 27.08], [6.76, 3.41, 25.11], [7.56, 5.94, 23.21], [6.88, 3.45, 21.29], [7.29, 5.98, 19.15], [0.05, 0.04, 33.04], [0.89, 2.56, 31.17], [0.05, 0.05, 29.14], [0.88, 2.57, 27.08], [0.04, 0.05, 25.11], [0.92, 2.55, 23.19], [0.06, 0.04, 21.28], [1.15, 2.51, 19.15], [3.4, 1.72, 33.04], [4.24, 4.24, 31.17], [3.41, 1.73, 29.14], [4.24, 4.25, 27.08], [3.4, 1.73, 25.11], [4.23, 4.24, 23.16], [3.43, 1.58, 21.27], [4.22, 4.23, 19.29], [5.08, 6.76, 33.04], [5.92, 0.88, 31.17], [5.09, 6.77, 29.14], [5.92, 0.89, 27.08], [5.08, 6.76, 25.11], [5.94, 0.93, 23.19], [5.04, 6.88, 21.31], [6.0, 1.18, 19.16], [1.72, 5.08, 33.04], [2.56, 7.6, 31.17], [1.73, 5.09, 29.14], [2.56, 7.6, 27.08], [1.72, 5.09, 25.11], [2.55, 7.57, 23.2], [1.58, 5.07, 21.28], [2.53, 7.32, 19.14]], "largest_force_eV_per_A": 0.056}, "run_times": ["structure search with the learned potential PET-MAD and D3 (104 atoms): 149 s on 16 vCPUs (AMD EPYC).", "r²SCAN+rVV10 relaxation of a slab in our DFT code, 6 runs (40 to 104 atoms): 62 to 3,086 s each on 16 vCPUs (AMD EPYC, Intel Xeon).", "r²SCAN+rVV10 single point of a slab in our DFT code, 2 runs (104 atoms): 423 to 534 s each on 60 vCPUs (Intel Xeon).", "r²SCAN+rVV10 single point of a slab in our DFT code, 4 runs (40 to 64 atoms): 19 to 113 s each on 16 vCPUs (AMD EPYC, Intel Xeon).", "r²SCAN+rVV10 relaxation of a slab in our DFT code, with no result: 10,990 s on 16 vCPUs (Intel Xeon)."]}